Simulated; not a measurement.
{"formula": "ZnAs2", "space_group": "P2_1/c", "property": "point defect", "of": {"defect": "P on As's site", "site": ["As", "4e", 0.067, 0.7442, 0.8924]}, "method": {"name": "HSE06 supercell at one k-point, with the atoms held where r²SCAN left them after a search in PBEsol, and corrected for its size", "program": "VASP 6.6.1, with our DFT code for the band gap and the permittivities, and pydefect 0.10.1 for the correction", "known_error": "This sort of defect wasn't checked systematically, but donors' levels deeper than 0.1 eV were 0.3 eV from measured ones on average, and anion vacancies' 0.5 eV."}, "notes": ["An electron that might trap itself beside it wasn't sought. Only the nearest neighbours are listed, so longer bonds may be left out."], "structure": {"cell": {"a": 9.274, "b": 7.69, "c": 8.015, "beta": 102.48}, "sites": [["Zn", "4e", 0.0817, 0.2493, 0.3946], ["Zn", "4e", 0.3888, 0.6002, 0.2232], ["As", "4e", 0.067, 0.7442, 0.8924], ["As", "4e", 0.2377, 0.5127, 0.4329], ["As", "4e", 0.2434, 0.5082, 0.9364], ["As", "4e", 0.3852, 0.5759, 0.7194]], "relaxed_in": "r²SCAN", "starting_structure": "a measured one from the Crystallography Open Database"}, "values": {"host_band_gap_eV": 0.91, "stable_charges": [0], "transition_levels": []}, "ground_state": {"method": "r²SCAN", "program": "our DFT code", "energy_above_hull_meV_per_atom": 0, "magnetic_order": "none"}, "notes_on_the_results": {"notes": ["Charges from +2 to −2 were calculated, in a supercell of 48 atoms whose images lie 10.9 Å apart. There, at one mean-value k-point, away from Γ, VASP relaxed 15 defect structures with PBEsol, and then, with r²SCAN, the best at each charge that the defect held. A relaxation stops, often at its first step in the second functional, once it is predicted to gain under 4 meV more in the first or 8 meV in the second, and that gain is counted. One that runs out of steps may have up to 50 meV left. The size correction (after Kumagai and Oba) uses a static permittivity of 11.2 to 12.5 by axis, from our DFT code's perturbation theory with r²SCAN. That functional gives this crystal a direct gap of only 0.52 eV, so the permittivity is a rough one, from a coarse k-mesh that avoids the points of high symmetry. Of three sites it is on the one that is lowest at a charge of 0, by 0.13 and 0.15 eV in PBEsol. Its other charges were started only there, and on another site its levels may differ. Of the four sites that As has, only three were calculated.", "VASP then ran HSE06 on two of the defect's structures and on the perfect cell, with the atoms held. Those are the states that were stable in r²SCAN or might become so, and the hybrid hasn't tested any other charge. The valence-band top is the perfect cell's highest level, moved by r²SCAN's step from its k-point to the true top, and the gap of 0.9 eV is HSE06's by our DFT code.", "The defect is neutral at every Fermi level, with no level found in the gap. No positive state was found to be stable in the gap (though the crossing (+1/0) lies only 0.09 eV inside the valence band). No negative state was found to be stable in the gap.", "Counting from the valence-band top, the study from r²SCAN's energies, in the same gap, has no level in the gap.", "At a charge of 0, it has 2 As at 2.33 Å and 2 Zn at 2.33 Å, where As had 2 Zn at 2.41 Å and 2 As at 2.42 Å.", "The remaining notes are on the crystal's structure and ground state.", "At its size, the gap in r²SCAN is typically 20 to 40% too narrow, by our tests, and can be under half the real one."]}, "run_times": {"this_property": ["Our DFT code, r²SCAN single point (24 atoms, 3×3×3 k-mesh): 22 s on 4 vCPUs (AMD EPYC).", "Our DFT code, HSE06 single point with band energies (24 atoms, 30 k-points, bands at 2 k-points): 3.9 min on 32 vCPUs (AMD EPYC).", "Our DFT code, r²SCAN single point with band energies (24 atoms, 36 k-points, bands at 4 k-points): 10 s on 16 vCPUs (AMD EPYC).", "Our DFT code, r²SCAN DFPT permittivity and Born charges with their ground state (24 atoms, 18 k-points): 9.9 min on 16 vCPUs (AMD EPYC).", "Our DFT code, r²SCAN DFPT Γ-point phonons with their ground state (24 atoms, 18 k-points): 60 min on 16 vCPUs (AMD EPYC).", "pydefect, finite-size charge corrections, 14 runs: 2 s each on 4 vCPUs (AMD EPYC), summing to 28 s.", "Its runs, timed or not, include those on the perfect crystal, and the semilocal search for the defect's structures."]}}